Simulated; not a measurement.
{"formula": "Rh3Te2", "space_group": "Ibam", "property": "Bader charges", "method": {"name": "r²SCAN, with Bader's analysis of the density", "program": "our DFT code", "known_error": "In our tests on over 100 crystals, our DFT code's and VASP's mean charges of an element differed by 0.01 e in the median, and by about 0.3 e at most, in perchlorates, where our DFT code's match a calculation with all the electrons."}, "notes": ["Sites are numbered by element in the order of the structure's list, and are given only where an element's atoms differ by 0.05 e or more.", "A Bader charge is not an oxidation state: in a salt it's usually smaller, and in an alloy it also counts how the atoms share the space.", "Our own script averages the atoms' charges, and gives any maximum of the density on a bond between two like atoms of a non-metal or metalloid to those atoms.", "Electrons between the atoms, as in an electride, count as an atom's unless the density has a maximum there.", "The values leave out spin–orbit coupling."], "structure": {"cell": {"a": 6.423, "b": 10.773, "c": 5.295}, "sites": [["Rh", "4a", 0, 0, 0.25], ["Rh", "8j", 0.1319, 0.3927, 0], ["Te", "8j", 0.2414, 0.15, 0]], "relaxed_in": "r²SCAN", "starting_structure": "a calculated one from the Alexandria database"}, "values": {"mean_charges_e": {"Rh": -0.2, "Te": 0.3}, "charges_of_unlike_sites_e": {"Rh1": -0.26, "Rh2": -0.17}, "mean_basin_volumes_Å3": {"Rh": 16.7, "Te": 20.7}}, "ground_state": {"method": "r²SCAN", "program": "our DFT code", "energy_above_hull_meV_per_atom": 32, "magnetic_order": "none"}, "notes_on_the_results": {"notes": ["The remaining notes are on the crystal's structure and ground state.", "Another structure of this formula, one from Alexandria in space group P2_1/m, lies 22 meV per atom below the crystal."]}, "run_times": {"this_property": ["Our DFT code, r²SCAN single point with Bader charges (10 atoms, 576 k-points): 25 s on 4 vCPUs (AMD EPYC)."]}}